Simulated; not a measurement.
{"formula": "V6MnFe", "space_group": "I4/mmm", "property": "altermagnetism and spin splitting", "method": {"name": "r²SCAN", "program": "dft", "known_error": "Its classing of a given order agreed with a second analysis for all 137 antiferromagnets in our tests, so it is as sure as the calculated order and structure."}, "notes": ["In the calculated order, spins are opposed in all of the Fe–V2 pairs at 2.54 Å and in all of the Mn–V2 pairs at 2.54 Å. An element's sites are numbered as they come in the structure. The real crystal's pattern can be another.", "The remaining notes are on the crystal's structure and ground state.", "r²SCAN puts the magnetic metals Cr, Fe and Co too low in energy beside many of their compounds, so one that has been made can seem unstable, most of all where that element is among its competing phases.", "r²SCAN can give a metal moments that are too large, or that the real one lacks, and can choose the wrong order."], "values": {"is_altermagnet": false, "largest_spin_moment_within_a_sphere_μB": 2.19}, "structure": {"cell": {"a": 4.153, "c": 11.902}, "sites": [["V", "4e", 0, 0, 0.2489], ["V", "8g", 0, 0.5, 0.1234], ["Mn", "2a", 0, 0, 0], ["Fe", "2b", 0, 0, 0.5]], "relaxed_in": "r²SCAN", "starting_structure": "a calculated one from the Alexandria database"}, "ground_state": {"method": "r²SCAN", "program": "dft", "energy_above_hull_meV_per_atom": 9, "magnetic_order": "antiferromagnetic"}, "notes_on_the_results": {"notes": ["It isn't an altermagnet, since a translation takes one spin's atoms to the other's, which makes the two spins' bands the same at every k-point. None of the orders that were searched is one."]}}